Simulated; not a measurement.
{"material": "amorphous SiO₂/largely crystalline HfO₂ with an oxide layer of 75% Eu and 25% U", "family": "dipole layers between amorphous silica and largely crystalline hafnia", "design": {"dopant": "Eu", "codopant": "U", "share": 25}, "added_cations_1e14_per_cm2": {"Eu": 5.44, "U": 1.81}, "method": "Learned potentials made this structure. NEP89 quenched the two films, and PET-MAD relaxed them, and then, with every mass set to 25 u, melted the middle of the stack at 5000 K, held it at 3200 K for 4.5 ps, cooled it to 1400 K in 9 ps and then to 100 K, and relaxed it. r²SCAN in VASP at 420 eV (PAW, Γ point, dipole correction) then relaxed it for up to 12 steps, towards 0.12 eV/Å. Atoms tagged 0 stayed where the potentials put them, and those tagged 2 moved as one body. A threshold shift is the vacuum step of a blank, which is the same stack with a layer of HfO₂, less this stack's. The learned potential is poor for open 4f shells, so it melted Y in place of Eu, and only the DFT relaxation tells the two apart. There Eu is trivalent, with its 4f electrons held in the core, so their levels are left out of the gap. Our DFT code has no PAW file of Eu, Gd or Yb with 4f in the core, so VASP calculated these cells. The undoped ones are our DFT code's.", "check_against_measurements": "This method missed its check: for six elements, differences between mean shifts were 0.32 V off, where 0.25 was allowed and predicting no change gives 0.44. That supports a large change's direction, and not its size. The other quantities are unchecked. No measured shift was compared for Eu. No measured shift was compared for U.", "limits": "There is no silicon channel, gate metal or fixed charge, and the layer was put at the interface by hand. The potentials have no explicit long-range electrostatics. PET-MAD's energies favour large dipoles more than r²SCAN's do, so it probably exaggerates differences between layers. The slab's free faces can set its gap. The melt's height is fixed by an assumed volume for each oxide, which the added thickness mostly repeats.", "note": "This is one small glass. Its step scatters from glass to glass by 0.6 to 1.2 V, depending on the layer, so only the mean of many is a prediction. A state's shares are of its weight inside VASP's PAW spheres, and another division would give other shares.", "zero_of_the_shifts": "The blank only adds HfO₂ to HfO₂, which should shift nothing, yet its vacuum step lies 0.26 ± 0.05 V from that of the stack with no layer, for an unknown cause. So the zero of these shifts is unsure by about that much, and those from the blank were mostly more negative than the measured ones.", "threshold_shift_of_all_cells_V": {"mean": -0.337, "standard_error": 0.071, "cells": 123, "mean_from_the_stack_with_no_layer": -0.099}, "r2SCAN": {"vacuum_step_hafnia_less_silica_eV": -0.682, "slab_gap_eV": 1.149, "highest_filled_state_shares": {"O": 0.88, "Si": 0.0, "Hf": 0.04, "Eu": 0.07, "U": 0.01}, "lowest_empty_state_shares": {"O": 0.03, "Si": 0.0, "Hf": 0.0, "Eu": 0.0, "U": 0.97}, "threshold_shift_V": -0.202, "largest_force_left_eV_per_angstrom": 0.375, "dopants": {"Eu": {"effective_coordination_number": 5.11, "oxygen_bond_angstrom": 2.274, "share_of_its_oxygens_on_Si": 0.23, "share_of_its_oxygens_on_Hf": 0.74}, "U": {"effective_coordination_number": 5.08, "oxygen_bond_angstrom": 2.041, "share_of_its_oxygens_on_Si": 0.2, "share_of_its_oxygens_on_Hf": 0.5}}, "Si_O_Si_bridges": 44, "oxygens_on_one_Si": 8, "O_O_bonds": 0}, "structure_from_the_learned_potentials": {"cell_angstrom": [10.5, 10.5, 30.0], "elements": "O Si O O O O Si O O O Si O O Si O O Si Si Si O O Si O O O Si Si O Si O O O Si O O Si Si O O Si O Si O Si O O O O Si Si O O Si O O Si O O Si O O O O O O O Si O O O Si O O O Hf O O O O O Hf O O Hf O O Hf O O O Hf O O O Hf O O O Hf O Hf O O O O O O O O O O O Hf O O Hf Hf Hf O O Hf O O Hf Hf Hf Hf Hf Hf Hf O O O Hf Hf Hf O O O O O O Hf O Eu O O O Eu O O O Eu Eu O O O Eu O Eu O U O O O U O", "tags": "01001000101100110111010010110011010010011000100000010010000101110110111111221222111211221221211221211122211212222211212222212122211111112111121211111111111111111111111", "positions_angstrom": [[7.891, 5.193, 6.592], [9.279, 1.767, 10.633], [6.822, 0.282, 8.322], [1.609, 0.13, 8.273], [1.595, 2.117, 10.538], [0.536, 1.276, 6.151], [8.693, 3.921, 7.257], [8.406, 7.182, 8.294], [2.802, 0.145, 11.13], [0.491, 7.145, 8.186], [8.738, 4.621, 10.37], [7.772, 1.891, 10.118], [2.058, 3.404, 5.643], [9.74, 7.282, 9.232], [9.697, 6.012, 10.353], [7.317, 9.192, 10.165], [4.563, 2.6, 8.531], [1.962, 4.97, 15.121], [4.178, 3.572, 13.452], [7.222, 4.82, 10.813], [5.439, 8.671, 8.026], [8.676, 9.37, 11.016], [3.94, 5.146, 5.504], [1.858, 6.798, 5.913], [5.167, 4.455, 12.477], [4.308, 0.776, 6.202], [5.899, 5.534, 11.491], [8.657, 1.158, 18.506], [6.03, 9.64, 9.176], [7.02, 7.79, 6.12], [9.986, 9.138, 17.112], [3.806, 8.806, 12.546], [7.302, 1.797, 8.588], [3.22, 8.095, 10.004], [4.41, 7.724, 5.758], [0.564, 7.515, 6.59], [8.057, 7.096, 13.035], [9.622, 7.086, 5.962], [4.414, 2.258, 5.454], [3.065, 1.742, 11.134], [9.825, 8.635, 10.101], [1.221, 1.483, 9.075], [6.127, 2.892, 8.629], [3.434, 6.524, 6.24], [4.794, 2.867, 14.742], [3.928, 3.719, 7.576], [5.436, 10.142, 5.845], [4.317, 1.161, 7.794], [8.194, 6.815, 6.713], [3.628, 3.622, 5.988], [8.135, 2.38, 7.304], [0.494, 4.744, 14.418], [0.884, 2.815, 6.572], [3.536, 6.479, 7.85], [10.111, 1.371, 9.309], [1.424, 10.497, 6.651], [8.848, 4.271, 8.817], [2.868, 0.084, 5.914], [5.616, 8.594, 6.409], [9.55, 3.36, 11.157], [0.703, 9.109, 6.332], [6.599, 6.737, 12.385], [3.404, 2.427, 12.537], [4.971, 9.971, 10.3], [10.112, 3.799, 6.483], [4.061, 2.395, 10.039], [3.439, 6.509, 9.569], [1.507, 2.741, 8.088], [4.912, 6.067, 10.298], [9.219, 0.37, 11.514], [3.684, 9.267, 11.034], [2.284, 5.622, 10.247], [2.872, 1.267, 16.546], [0.987, 8.795, 19.17], [10.051, 0.647, 23.017], [8.304, 10.031, 22.73], [10.005, 0.718, 20.833], [6.552, 9.709, 24.542], [8.302, 7.307, 22.538], [8.299, 2.057, 22.531], [2.836, 8.014, 14.128], [4.682, 3.682, 17.702], [10.028, 6.338, 16.575], [4.8, 8.561, 24.119], [10.136, 6.292, 20.797], [8.066, 0.319, 15.153], [1.3, 8.563, 24.123], [1.3, 4.784, 22.733], [1.148, 0.941, 18.73], [4.8, 10.032, 22.727], [8.3, 3.308, 24.117], [7.301, 5.347, 16.412], [8.301, 4.782, 22.73], [1.412, 6.32, 18.595], [8.279, 7.06, 20.405], [3.052, 2.016, 24.486], [3.055, 7.267, 24.495], [2.118, 3.95, 16.353], [6.551, 5.896, 23.021], [2.989, 8.69, 17.323], [1.274, 2.191, 17.018], [4.598, 1.211, 18.692], [4.798, 4.784, 22.731], [6.547, 7.268, 24.49], [6.55, 2.016, 24.484], [3.07, 6.02, 20.762], [9.576, 3.542, 16.998], [4.797, 7.308, 22.535], [8.548, 8.82, 19.696], [4.798, 2.058, 22.53], [10.047, 2.015, 24.489], [1.3, 10.033, 22.73], [3.05, 0.647, 23.015], [1.297, 7.31, 22.54], [3.096, 8.531, 20.673], [8.269, 2.048, 20.36], [8.302, 8.56, 24.121], [4.768, 1.876, 16.573], [3.049, 9.709, 24.543], [1.297, 2.06, 22.533], [4.799, 3.308, 24.116], [10.052, 9.707, 24.546], [10.048, 7.265, 24.499], [1.52, 7.33, 20.442], [10.05, 5.898, 23.024], [1.358, 2.232, 20.371], [1.299, 3.31, 24.119], [6.552, 0.645, 23.015], [3.049, 5.898, 23.023], [9.894, 10.065, 18.972], [1.323, 3.441, 18.688], [2.978, 0.89, 20.9], [6.571, 0.987, 20.943], [6.421, 4.639, 18.13], [4.753, 7.325, 20.326], [4.897, 2.168, 20.338], [6.55, 4.456, 24.544], [6.486, 6.431, 20.976], [1.708, 6.972, 12.927], [6.654, 3.313, 19.765], [5.168, 8.758, 19.079], [10.05, 4.456, 24.546], [1.223, 7.883, 17.038], [3.048, 4.456, 24.546], [3.116, 4.783, 18.665], [2.179, 6.464, 15.706], [3.209, 3.33, 20.347], [8.384, 3.503, 14.643], [3.174, 10.05, 19.086], [6.849, 2.735, 16.962], [1.21, 8.819, 15.118], [8.602, 8.554, 12.432], [5.172, 8.618, 16.789], [10.135, 4.876, 18.767], [9.885, 3.298, 20.35], [5.582, 0.133, 16.338], [10.374, 1.221, 15.907], [0.94, 5.395, 12.011], [2.952, 4.608, 13.851], [9.564, 9.249, 14.973], [9.09, 5.854, 12.91], [8.456, 1.856, 16.273], [8.199, 7.45, 14.632], [4.513, 7.701, 15.052], [5.039, 6.038, 18.707], [9.024, 5.194, 15.335], [8.106, 5.689, 18.958]]}, "structure_after_r2SCAN": {"cell_angstrom": [10.5, 10.5, 30.0], "elements": "O Si O O O O Si O O O Si O O Si O O Si Si Si O O Si O O O Si Si O Si O O O Si O O Si Si O O Si O Si O Si O O O O Si Si O O Si O O Si O O Si O O O O O O O Si O O O Si O O O Hf O O O O O Hf O O Hf O O Hf O O O Hf O O O Hf O O O Hf O Hf O O O O O O O O O O O Hf O O Hf Hf Hf O O Hf O O Hf Hf Hf Hf Hf Hf Hf O O O Hf Hf Hf O O O O O O Hf O Eu O O O Eu O O O Eu Eu O O O Eu O Eu O U O O O U O", "tags": "01001000101100110111010010110011010010011000100000010010000101110110111111221222111211221221211221211122211212222211212222212122211111112111121211111111111111111111111", "positions_angstrom": [[7.891, 5.193, 6.592], [9.267, 1.759, 10.654], [6.822, 0.282, 8.322], [1.609, 0.13, 8.273], [1.609, 2.143, 10.554], [0.536, 1.276, 6.151], [8.693, 3.921, 7.257], [8.406, 7.182, 8.294], [2.689, 0.04, 10.929], [0.491, 7.145, 8.186], [8.767, 4.633, 10.361], [7.771, 1.89, 10.119], [2.058, 3.404, 5.643], [9.74, 7.282, 9.232], [9.742, 6.002, 10.357], [7.303, 9.184, 10.147], [4.563, 2.6, 8.531], [1.946, 4.694, 14.782], [4.286, 3.369, 13.283], [7.267, 4.86, 10.799], [5.439, 8.671, 8.026], [8.647, 9.358, 11.007], [3.94, 5.146, 5.504], [1.858, 6.798, 5.913], [5.213, 4.297, 12.304], [4.308, 0.776, 6.202], [5.88, 5.479, 11.404], [8.832, 0.946, 18.04], [6.03, 9.64, 9.176], [7.02, 7.79, 6.12], [10.046, 8.954, 16.72], [3.792, 8.856, 12.507], [7.302, 1.797, 8.588], [3.22, 7.982, 10.002], [4.41, 7.724, 5.758], [0.564, 7.515, 6.59], [7.7, 7.208, 13.098], [9.622, 7.086, 5.962], [4.414, 2.258, 5.454], [3.071, 1.607, 11.067], [9.811, 8.634, 10.109], [1.221, 1.483, 9.075], [6.127, 2.892, 8.629], [3.434, 6.524, 6.24], [4.951, 2.72, 14.559], [3.928, 3.719, 7.576], [5.436, 10.142, 5.845], [4.317, 1.161, 7.794], [8.194, 6.815, 6.713], [3.628, 3.622, 5.988], [8.135, 2.38, 7.304], [0.48, 4.521, 14.06], [0.884, 2.815, 6.572], [3.536, 6.479, 7.85], [10.116, 1.37, 9.336], [1.424, 10.497, 6.651], [8.848, 4.271, 8.817], [2.868, 0.084, 5.914], [5.616, 8.594, 6.409], [9.555, 3.357, 11.157], [0.703, 9.109, 6.332], [6.378, 6.783, 12.264], [3.558, 2.119, 12.483], [4.947, 9.942, 10.286], [10.112, 3.799, 6.483], [4.041, 2.347, 10.012], [3.499, 6.437, 9.496], [1.507, 2.741, 8.088], [4.953, 5.986, 10.174], [9.203, 0.35, 11.523], [3.649, 9.208, 10.973], [2.408, 5.395, 10.004], [3.056, 0.946, 16.23], [1.096, 8.526, 18.688], [10.178, 0.381, 22.516], [8.43, 9.764, 22.229], [10.131, 0.435, 20.367], [6.678, 9.442, 24.041], [8.429, 7.041, 22.037], [8.425, 1.791, 22.03], [2.938, 7.719, 13.924], [4.822, 3.304, 17.404], [10.018, 6.202, 16.114], [4.927, 8.295, 23.618], [10.236, 6.066, 20.327], [8.064, 0.259, 14.734], [1.426, 8.297, 23.622], [1.426, 4.518, 22.232], [1.268, 0.615, 18.266], [4.927, 9.766, 22.227], [8.426, 3.042, 23.616], [7.234, 5.118, 15.968], [8.428, 4.516, 22.23], [1.474, 6.076, 18.153], [8.383, 6.823, 19.936], [3.178, 1.75, 23.985], [3.182, 7.001, 23.994], [2.148, 3.615, 15.944], [6.677, 5.63, 22.521], [3.114, 8.297, 16.721], [1.432, 1.83, 16.607], [4.909, 0.889, 18.262], [4.925, 4.517, 22.23], [6.674, 7.002, 23.989], [6.676, 1.75, 23.984], [3.176, 5.755, 20.282], [9.607, 3.38, 16.554], [4.923, 7.042, 22.034], [8.655, 8.583, 19.258], [4.925, 1.791, 22.03], [10.174, 1.749, 23.988], [1.426, 9.766, 22.229], [3.177, 0.381, 22.515], [1.424, 7.044, 22.039], [3.25, 8.249, 20.118], [8.396, 1.786, 19.918], [8.428, 8.294, 23.62], [4.981, 1.482, 16.237], [3.176, 9.443, 24.042], [1.424, 1.794, 22.032], [4.926, 3.042, 23.616], [10.179, 9.441, 24.045], [10.174, 6.999, 23.998], [1.654, 7.09, 19.973], [10.176, 5.632, 22.524], [1.528, 1.891, 19.913], [1.425, 3.044, 23.618], [6.679, 0.379, 22.514], [3.176, 5.632, 22.522], [10.016, 9.806, 18.555], [1.412, 3.082, 18.243], [3.12, 0.596, 20.388], [6.703, 0.728, 20.465], [6.516, 4.361, 17.725], [4.883, 7.035, 19.845], [5.052, 1.934, 19.872], [6.676, 4.19, 24.043], [6.608, 6.15, 20.495], [1.951, 6.703, 12.602], [6.818, 3.067, 19.365], [5.373, 8.387, 18.552], [10.176, 4.189, 24.046], [1.272, 7.639, 16.656], [3.175, 4.19, 24.045], [3.199, 4.511, 18.178], [2.172, 6.152, 15.398], [3.323, 3.029, 19.885], [8.426, 3.254, 14.272], [3.425, 9.738, 18.44], [6.949, 2.431, 16.597], [1.23, 8.519, 14.744], [8.48, 8.53, 12.4], [5.639, 8.044, 16.214], [10.238, 4.606, 18.414], [10.006, 3.006, 19.955], [5.599, -0.31, 15.876], [10.506, 0.977, 15.422], [1.21, 5.01, 11.722], [2.96, 4.327, 13.537], [9.634, 9.142, 14.596], [8.765, 5.97, 13.042], [8.602, 1.682, 15.873], [7.69, 7.678, 14.648], [4.62, 7.085, 14.618], [5.164, 5.744, 18.238], [9.006, 4.987, 14.966], [8.181, 5.458, 18.486]]}, "run_times": ["melt and quench of 2 cells with the learned potential PET-MAD, 64 runs (167 atoms): 3,577 to 6,317 s each on 4 vCPUs (AMD EPYC, Intel Xeon).", "r²SCAN relaxation in VASP, 128 runs (167 atoms): 1,064 to 16,756 s each on 16 vCPUs (AMD EPYC, Intel Xeon).", "HSE06 single point in VASP, 4 runs (167 atoms): 1,799 to 2,546 s each on 16 vCPUs (AMD EPYC)."]}